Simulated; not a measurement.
{"formula": "HfZr2Ni3PdAs4", "space_group": "Pm", "property": "Bader charges", "method": {"name": "r²SCAN, with Bader's analysis of the density", "program": "our DFT code", "known_error": "In our tests on over 100 crystals, our DFT code's and VASP's mean charges of an element differed by 0.01 e in the median, and by about 0.3 e at most, in perchlorates, where our DFT code's match a calculation with all the electrons."}, "notes": ["Sites are numbered by element in the order of the structure's list, and are given only where an element's atoms differ by 0.05 e or more.", "A Bader charge is not an oxidation state: in a salt it's usually smaller, and in an alloy it also counts how the atoms share the space.", "Our own script averages the atoms' charges, and gives any maximum of the density on a bond between two like atoms of a non-metal or metalloid to those atoms.", "Electrons between the atoms, as in an electride, count as an atom's unless the density has a maximum there.", "The values leave out spin–orbit coupling."], "values": {"mean_charges_e": {"Hf": 1.69, "Zr": 1.63, "Ni": -0.19, "Pd": -0.59, "As": -0.95}, "charges_of_unlike_sites_e": {"Zr1": 1.59, "Zr2": 1.66, "Ni1": -0.23, "Ni2": -0.1, "Ni3": -0.25, "As1": -0.78, "As2": -0.85, "As3": -0.95, "As4": -1.2}, "mean_basin_volumes_Å3": {"Hf": 13.8, "Zr": 13.6, "Ni": 13.0, "Pd": 17.9, "As": 20.8}}, "structure": {"cell": {"a": 6.477, "b": 3.847, "c": 7.272, "beta": 91.26}, "sites": [["Hf", "1a", 0, 0, 0], ["Zr", "1a", 0.4913, 0, 0.8584], ["Zr", "1b", 0.5502, 0.5, 0.4772], ["Ni", "1a", 0.4063, 0, 0.2259], ["Ni", "1a", 0.8767, 0, 0.6175], ["Ni", "1b", 0.6604, 0.5, 0.1121], ["Pd", "1b", 0.1682, 0.5, 0.7287], ["As", "1a", 0.2543, 0, 0.5236], ["As", "1a", 0.7856, 0, 0.2973], ["As", "1b", 0.2807, 0.5, 0.0777], ["As", "1b", 0.7814, 0.5, 0.7986]], "relaxed_in": "r²SCAN", "starting_structure": "a calculated one from the Open Quantum Materials Database"}, "ground_state": {"method": "r²SCAN", "program": "our DFT code", "energy_above_hull_meV_per_atom": 42, "magnetic_order": "none"}, "run_times": {"this_property": ["Our DFT code, r²SCAN single point with Bader charges (11 atoms, 480 k-points): 32 s on 16 vCPUs (AMD EPYC)."]}}